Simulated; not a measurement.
{"formula": "Mn3V2Si3O12", "space_group": "P-1", "property": "effective masses", "method": {"name": "r²SCAN+U without spin–orbit coupling or phonons, as the bare bands' conductivity masses, averaged over each edge's carriers at 300 K", "program": "The DFT code and BoltzTraP2 26.3.1"}, "notes": ["A carrier's mass is the harmonic mean over directions.", "The distance to the next band is the least at one k-point, among the states within 0.1 eV of the edge.", "A density-of-states mass is that of one band with both spins which would hold as many carriers.", "The moments are held in their order, which a real crystal may have lost at 300 K. Another order, even of nearly the same energy, can halve or double a heavy mass.", "These masses can depend strongly on the U, and with the same U two codes differed by a quarter in one of our tests. Real carriers in such a crystal may hop as small polarons, which are left out.", "The remaining notes are on the crystal's structure and ground state.", "In our tests on oxides, the gap in r²SCAN with a U missed measured ones by 0.5 eV on average, and was about as often too wide as too narrow.", "r²SCAN+U can choose the wrong magnetic order, or give one to a crystal that really has none.", "With a U, an order of the d orbitals can distort a crystal far more than it really does."], "caution": "Some of these results are doubtful; see the notes after them.", "values": {"electron_mass_mₑ": 15, "electron_masses_by_direction_mₑ": {"at 5° from [110]": 7.5, "at 6° from [101]": 30, "at 3° from [011]": 34}, "electron_density_of_states_mass_mₑ": 6.7, "effective_density_of_conduction_states_at_300_K_per_cm3": 4.3e+20, "conduction_bottom_at": "Γ", "distance_to_the_next_conduction_band_of_its_spin_eV": 0.0, "distance_to_the_conduction_bottom_of_the_other_spin_eV": 1.28, "hole_mass_mₑ": 6.2, "hole_masses_by_direction_mₑ": {"at 20° from [111]": 4.7, "at 2° from c": 5.6, "at 3° from [1−10]": 11}, "hole_density_of_states_mass_mₑ": 2.9, "effective_density_of_valence_states_at_300_K_per_cm3": 1.2e+20, "valence_top_at": "Γ", "distance_to_the_next_valence_band_of_its_spin_eV": 0.01, "distance_to_the_valence_top_of_the_other_spin_eV": 2.36}, "structure": {"cell": {"a": 10.243, "b": 10.262, "c": 10.265, "alpha": 109.62, "beta": 109.26, "gamma": 109.45}, "sites": [["Mn", "2i", 0.1242, 0.374, 0.247], ["Mn", "2i", 0.1272, 0.7504, 0.3731], ["Mn", "2i", 0.2496, 0.6283, 0.8714], ["Mn", "2i", 0.2512, 0.1251, 0.3751], ["Mn", "2i", 0.3722, 0.1276, 0.7509], ["Mn", "2i", 0.3749, 0.2517, 0.1254], ["V", "1a", 0, 0, 0], ["V", "1b", 0, 0, 0.5], ["V", "1c", 0, 0.5, 0], ["V", "1d", 0.5, 0, 0], ["V", "1e", 0.5, 0.5, 0], ["V", "1f", 0.5, 0, 0.5], ["V", "1g", 0, 0.5, 0.5], ["V", "1h", 0.5, 0.5, 0.5], ["Si", "2i", 0.1254, 0.2501, 0.8752], ["Si", "2i", 0.126, 0.8753, 0.7509], ["Si", "2i", 0.2492, 0.8749, 0.1249], ["Si", "2i", 0.2497, 0.3748, 0.625], ["Si", "2i", 0.3748, 0.625, 0.2501], ["Si", "2i", 0.3749, 0.7491, 0.6246], ["O", "2i", 0.0145, 0.8941, 0.3073], ["O", "2i", 0.0147, 0.1189, 0.2078], ["O", "2i", 0.0879, 0.3946, 0.8793], ["O", "2i", 0.0887, 0.6944, 0.7119], ["O", "2i", 0.1051, 0.6924, 0.9855], ["O", "2i", 0.1059, 0.4134, 0.6205], ["O", "2i", 0.1205, 0.211, 0.0161], ["O", "2i", 0.1231, 0.9122, 0.6071], ["O", "2i", 0.1926, 0.6046, 0.4853], ["O", "2i", 0.1944, 0.5902, 0.2113], ["O", "2i", 0.2074, 0.0149, 0.1188], ["O", "2i", 0.2073, 0.1925, 0.5866], ["O", "2i", 0.2891, 0.9127, 0.3057], ["O", "2i", 0.2925, 0.38, 0.4856], ["O", "2i", 0.3057, 0.2882, 0.9098], ["O", "2i", 0.3082, 0.015, 0.8964], ["O", "2i", 0.3795, 0.4843, 0.2897], ["O", "2i", 0.38, 0.8932, 0.5865], ["O", "2i", 0.3939, 0.5135, 0.8073], ["O", "2i", 0.3937, 0.8794, 0.0869], ["O", "2i", 0.4112, 0.7883, 0.805], ["O", "2i", 0.4133, 0.6211, 0.1061], ["O", "2i", 0.4845, 0.1924, 0.6053], ["O", "2i", 0.4845, 0.2921, 0.3809]], "relaxed_in": "r²SCAN+U (U = 1.7 eV on Mn and 1 eV on V)", "starting_structure": "a calculated one from the Materials Project"}, "ground_state": {"method": "r²SCAN+U", "program": "dft", "energy_above_hull_meV_per_atom": 14, "magnetic_order": "ferromagnetic", "kind_of_order_is_decided_in_this_method": false}, "notes_on_the_results": {"notes": ["The gap of these bands, 1.35 eV, is well under HSE06's, 2.99, but HSE06 can overstate the gaps of such compounds, so either may be the nearer.", "The remaining notes are on the crystal's structure and ground state.", "The crystal's structure is within 0.1 Å of space group Ia-3d.", "The crystal's relaxation began in space group Ia-3d with 80 atoms in the primitive cell, and didn't keep that symmetry.", "The magnetic order is undecided, since the lowest states are too close to rank with confidence."], "on_the_method": {"known_error": "We have no test on magnets or on bands as narrow as its electrons' and holes', whose masses depend strongly on the functional and the U, and whose real carriers often hop as small polarons."}}, "run_times": {"this_property": ["r²SCAN+U single point with band energies, 10 runs (80 atoms, 4×4×4 k-mesh, spin-polarised): from 3.5 min (bands at 36 k-points) to 7.7 min (bands at 108 k-points) on 16 vCPUs (AMD EPYC), summing to 57 min.", "BoltzTraP2, band interpolation and Boltzmann transport (80 atoms, 24 bands, 341 irreducible k-points): 8 s on 4 vCPUs (Intel Xeon).", "Together these used 15 vCPU-hours."]}}